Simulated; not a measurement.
{"material": "amorphous Si₈₀P₂₀ oxide", "family": "silicate glasses and oxynitrides", "design": {"base": "Si", "second": "P", "second_percent": 20, "third": null, "third_percent": 0, "fourth": null, "fourth_percent": 0, "nitrogen": 0}, "nominal_atomic_percent": {"O": 67.74, "P": 6.45, "Si": 25.81}, "method": "One cell of this glass, which learned potentials quenched from the melt and DFT then relaxed. One cell's values scatter about the glass's. Springs kept the hot anions from pairing. So fast a quench leaves more disorder than a real glass has, and the composition may really crystallise or unmix. VASP then calculated the cells in r²SCAN+rVV10 at one k-point, without spin. A cell counts as relaxed if no force is over 0.15 eV/Å. A learned potential proposes how the ions follow a strain or a field, and directions in which it slides are pinned. That can leave one cell's modulus a fifth too high. The moduli are Voigt's averages, an upper bound. Neighbours are counted within 1.32 times the cation's usual distance to its three nearest anions, and their means are over the cations. The mean bond length averages each kind of bond's median. The formation energy is from the elements' crystals and molecules, whose runs had their own cutoff and k-meshes, with no correction. The electrons' responses are plain r²SCAN's. The spectrum is of independent electrons on a finer mesh, with the empty bands raised by HSE06's shift. Tauc's line is fitted where α is 30,000 to 200,000 per cm, and no gap is given where it ends well below the cells' lowest transitions. The index is at 633 nm, from ε∞ in a finite field, with that spectrum's dispersion.", "check_against_measurements": {"summary": "Against measurements on dense films and bulk glasses of oxides and oxynitrides, this method's mean error, and its root-mean-square error in a change, were: density 1% low and 5% (45 cases); Young's modulus 18% low and 21% (29 cases); index 1% high and 3% (34 cases); dielectric constant κ 3% low and 37% (76 cases); Tauc gap 13% low and 23% (31 cases, and 1 with no value). Over amorphous materials of all sorts, they were 1% high and 2% for 50 bond lengths, and 1% high and 13% for 53 coordination numbers. No formation energy or thermal conductivity was compared.", "properties": {"density": {"bar": "met", "least_change_taken_as_resolved": "12%"}, "Young's modulus": {"bar": "missed, with an error in a change of 21% (23% among films), against a bar of 11% and 64% for predicting no change", "least_change_taken_as_resolved": "26%"}, "refractive index": {"bar": "missed, with an error in a change of 4.1% among films, against a bar of 3.5% and 19% for predicting no change", "least_change_taken_as_resolved": "7%"}, "dielectric constant κ": {"bar": "missed, with an error in a change of 37% (45% among films), against a bar of 15% and 90% for predicting no change", "least_change_taken_as_resolved": "45%"}, "Tauc gap": {"bar": "missed, with an error in a change of 23%, against a bar of 9% and 39% for predicting no change", "least_change_taken_as_resolved": "26%"}, "mean bond length": {"bar": "missed, with an error in a change of 2.7% among films, against a bar of 2% and 22% for predicting no change", "least_change_taken_as_resolved": "4%"}, "mean coordination number": {"bar": "missed, with an error in a change of 13% (15% among films), against a bar of 10% and 69% for predicting no change", "least_change_taken_as_resolved": "17%"}}}, "atoms_in_the_cell": {"O": 70, "P": 8, "Si": 25}, "density_g_per_cm3": 2.352, "youngs_modulus_gpa": 64.884, "mean_coordination": 4.03, "mean_bond_length_angstrom": 1.598, "formation_energy_ev_per_atom": -2.786, "bulk_modulus_gpa": 35.562, "shear_modulus_gpa": 27.128, "failures": [], "structure_from_the_learned_potential": {"cubic_cell_side_angstrom": 11.392, "positions_angstrom": {"O": [[6.516, 10.421, 8.074], [8.433, 0.396, 9.442], [7.626, 8.522, 3.66], [0.952, 9.108, 4.875], [5.631, 3.363, 7.297], [11.191, 7.069, 0.812], [1.371, 0.384, 1.375], [0.112, 0.233, 4.551], [9.982, 2.035, 3.743], [8.949, 11.276, 4.507], [3.679, 2.641, 10.149], [5.186, 8.132, 4.353], [8.975, 9.582, 8.086], [0.411, 0.239, 9.564], [4.362, 5.035, 8.949], [8.669, 6.196, 7.229], [11.082, 10.154, 0.148], [7.737, 2.678, 8.271], [10.187, 8.633, 3.38], [11.065, 5.533, 5.896], [6.266, 5.912, 3.682], [11.155, 10.402, 6.852], [1.97, 2.907, 0.684], [4.201, 3.605, 4.116], [3.734, 6.177, 3.986], [10.835, 4.413, 3.522], [6.515, 10.368, 5.006], [10.415, 11.332, 2.376], [2.071, 9.833, 10.563], [3.266, 2.054, 6.192], [5.452, 0.97, 9.121], [6.802, 1.33, 6.396], [5.8, 2.454, 2.42], [7.774, 3.623, 5.897], [0.682, 6.813, 3.708], [11.338, 9.077, 9.104], [8.855, 7.452, 10.817], [3.142, 0.433, 8.247], [7.656, 3.391, 1.253], [10.24, 3.049, 1.493], [10.254, 2.004, 8.385], [9.174, 6.693, 4.708], [4.082, 6.519, 10.938], [8.784, 6.817, 2.019], [3.749, 4.985, 6.357], [1.113, 1.52, 7.316], [9.388, 5.109, 0.141], [10.523, 7.897, 6.803], [6.021, 5.951, 7.181], [7.08, 8.124, 6.287], [1.798, 4.61, 4.638], [0.996, 9.363, 2.351], [2.35, 4.9, 10.38], [4.729, 11.11, 6.628], [6.434, 7.541, 11.37], [4.787, 7.232, 2.043], [3.991, 0.221, 11.182], [5.135, 1.054, 4.382], [7.554, 9.499, 10.298], [0.855, 2.47, 2.897], [4.279, 9.055, 0.317], [9.036, 2.668, 10.572], [1.049, 2.783, 9.636], [2.184, 11.143, 6.006], [2.658, 6.945, 8.866], [7.136, 7.44, 8.957], [4.38, 9.859, 9.227], [5.346, 4.418, 0.824], [3.309, 1.637, 2.62], [5.949, 2.081, 11.389]], "P": [[7.047, 2.808, 6.859], [10.83, 3.024, 2.899], [6.104, 3.203, 1.099], [3.301, 5.947, 9.702], [5.106, 6.785, 3.518], [2.569, 1.001, 6.936], [7.51, 7.963, 10.36], [10.124, 0.398, 3.844]], "Si": [[4.57, 2.203, 3.456], [7.848, 10.393, 8.905], [0.285, 10.585, 1.569], [1.944, 1.801, 1.834], [0.381, 1.613, 8.749], [3.649, 10.1, 10.64], [2.273, 3.29, 10.54], [10.501, 9.21, 7.728], [4.855, 7.576, 0.475], [6.616, 8.791, 4.875], [5.812, 0.281, 5.597], [0.55, 10.138, 10.158], [9.043, 3.609, 0.459], [0.761, 10.525, 5.602], [8.854, 1.92, 9.16], [4.924, 11.058, 8.247], [0.428, 5.413, 4.472], [9.727, 6.637, 0.675], [4.738, 1.476, 10.453], [4.922, 4.823, 7.432], [8.917, 7.619, 3.404], [9.84, 6.572, 6.174], [3.392, 4.789, 4.807], [7.243, 6.941, 7.366], [0.382, 8.404, 3.516]]}}, "structure_relaxed_by_dft": {"cubic_cell_side_angstrom": 11.348, "positions_angstrom": {"O": [[6.495, 10.36, 8.055], [8.387, 0.408, 9.418], [7.584, 8.462, 3.631], [0.995, 8.988, 4.809], [5.588, 3.376, 7.32], [11.153, 7.196, 0.929], [1.365, 0.377, 1.372], [0.184, 0.168, 4.494], [9.957, 1.96, 3.81], [8.997, 11.128, 4.591], [3.636, 2.662, 10.059], [5.164, 8.098, 4.382], [8.972, 9.557, 8.061], [0.441, 0.238, 9.492], [4.332, 5.082, 8.948], [8.618, 6.121, 7.231], [11.003, 10.15, 0.124], [7.706, 2.698, 8.237], [10.143, 8.567, 3.379], [11.017, 5.451, 5.894], [6.233, 5.883, 3.71], [11.165, 10.307, 6.793], [1.9, 2.898, 0.637], [4.234, 3.61, 4.116], [3.706, 6.16, 3.999], [10.746, 4.349, 3.527], [6.527, 10.343, 4.971], [10.351, 11.264, 2.382], [2.065, 9.8, 10.563], [3.279, 2.013, 6.118], [5.437, 0.98, 9.069], [6.75, 1.355, 6.383], [5.839, 2.506, 2.389], [7.688, 3.652, 5.87], [0.66, 6.714, 3.666], [11.322, 9.021, 9.066], [8.819, 7.372, 10.794], [3.146, 0.425, 8.185], [7.55, 3.622, 1.098], [10.075, 2.951, 1.555], [10.205, 1.966, 8.298], [9.125, 6.626, 4.706], [4.021, 6.561, 10.92], [8.744, 6.731, 2.02], [3.68, 4.953, 6.364], [1.127, 1.491, 7.233], [9.573, 5.082, 0.163], [10.473, 7.818, 6.79], [5.952, 5.969, 7.142], [7.101, 8.104, 6.274], [1.783, 4.531, 4.598], [0.995, 9.32, 2.314], [2.314, 4.923, 10.347], [4.732, 11.044, 6.583], [6.406, 7.512, 11.338], [4.783, 7.215, 2.074], [3.971, 0.268, 11.137], [5.144, 1.049, 4.316], [7.565, 9.448, 10.274], [0.819, 2.444, 2.862], [4.295, 9.071, 0.368], [9.037, 2.676, 10.52], [1.027, 2.808, 9.523], [2.224, 11.048, 5.96], [2.615, 6.972, 8.847], [7.115, 7.399, 8.942], [4.359, 9.826, 9.212], [5.14, 4.423, 0.858], [3.32, 1.705, 2.556], [5.906, 2.162, 11.311]], "P": [[6.99, 2.829, 6.843], [10.742, 2.959, 2.922], [6.025, 3.283, 1.062], [3.258, 5.98, 9.687], [5.079, 6.758, 3.546], [2.576, 0.966, 6.864], [7.493, 7.916, 10.34], [10.117, 0.328, 3.87]], "Si": [[4.591, 2.226, 3.414], [7.834, 10.35, 8.876], [0.267, 10.54, 1.554], [1.928, 1.807, 1.802], [0.383, 1.604, 8.662], [3.641, 10.086, 10.631], [2.23, 3.308, 10.461], [10.485, 9.147, 7.688], [4.834, 7.574, 0.512], [6.608, 8.763, 4.866], [5.803, 0.29, 5.555], [0.553, 10.099, 10.115], [9.025, 3.632, 0.442], [0.816, 10.4, 5.542], [8.822, 1.924, 9.11], [4.906, 11.01, 8.209], [0.411, 5.338, 4.461], [9.741, 6.633, 0.709], [4.709, 1.515, 10.383], [4.868, 4.834, 7.427], [8.876, 7.549, 3.4], [9.791, 6.491, 6.17], [3.368, 4.757, 4.8], [7.211, 6.908, 7.346], [0.384, 8.306, 3.437]]}}, "run_times": ["melt and quench on the learned potential PET-MAD-S 1.6, 4 runs (96 to 103 atoms): 3,487 to 7,822 s each on 4 vCPUs (AMD EPYC, Intel Xeon).", "r²SCAN+rVV10 relaxation in VASP, 6 runs (96 to 103 atoms): 366 to 611 s each on 16 vCPUs (AMD EPYC, Intel Xeon).", "r²SCAN response to a field in VASP, 4 runs (96 to 99 atoms): 1,470 to 1,872 s each on 16 vCPUs (AMD EPYC).", "r²SCAN response to a field in VASP (again, by damped steps, as the Born charges had missed their sum rule), 2 runs (96 to 99 atoms): 2,274 to 2,673 s each on 16 vCPUs (AMD EPYC).", "r²SCAN+rVV10 force constants in VASP, 4 runs (96 to 99 atoms): 556 to 761 s each on 16 vCPUs (AMD EPYC, Intel Xeon).", "r²SCAN+rVV10 elastic constants in VASP, 6 runs (96 to 103 atoms): 757 to 1,078 s each on 16 vCPUs (AMD EPYC, Intel Xeon).", "HSE06 levels in VASP, 4 runs (96 to 99 atoms): 127 to 220 s each on 16 vCPUs (AMD EPYC, Intel Xeon).", "r²SCAN optical spectrum in VASP, 4 runs (96 to 99 atoms): 426 to 632 s each on 16 vCPUs (AMD EPYC, Intel Xeon).", "melt and quench on the learned potential PET-MAD-S 1.6 (with VASP's single points, to correct its pressure), 2 runs (96 atoms): 4,314 to 6,016 s each on 4 vCPUs (AMD EPYC)."]}